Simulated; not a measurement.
{"property": "segregation of a dopant, solute or vacancy to a planar fault", "host": "Cu", "host_structure": "fcc", "fault": "coherent twin boundary on (1 1 1)", "guest": "Zr on a site of Cu", "series": ["Guests on sites of Cu at the coherent twin boundary on (1 1 1) in fcc Cu"], "definition": "A segregation energy is that of the cell with the guest at a site, less that with it at the reference, 8.3 Å from the fault's middle. A negative one means that the fault binds the guest.", "method": "r²SCAN, with plane waves and PAW, in a fixed periodic cell of 192 sites, in which the faults lie 17 Å apart and the guest 8.8 Å from its images. The learned potential PET-MAD, which knows no charge, relaxed 15 starts, with the guest or its neighbours pushed off each site. r²SCAN relaxed every atom, from each ideal site, keeping each start's symmetry. The plane waves faded out smoothly about a cutoff of 450 eV, with Gaussian smearing of 0.2 eV, and energies are taken to zero width. It was relaxed on 4×4×1 k-points, and its energy is on 7×7×2. The DFT code's search for lower electronic states ran on each final structure, on the coarser mesh, and included magnetic ones. PBEsol and RPBE repeated the main sites as single points on r²SCAN's structures, at 360 and 360 eV. The structures were scaled by 0.997 for PBEsol and 1.027 for RPBE, which brings the pure host to that functional's own volume. There is no spin–orbit coupling, and no vibration or temperature. Neighbours are listed out to 3.08 Å, or to 1.22 times the nearest one's distance if that is more.", "known_errors": "No segregation energy has been checked directly. The changes that they imply in an intrinsic fault's energy missed their check against four measured alloys of Cu and Ag, with 5 to 10% of solute: all fell, as measured, but the median error was 75% (8 mJ/m²), and the three of Cu fell too far. Wider or longer cells, or denser k-meshes, moved the energies of ten substitutional solutes in nonmagnetic elemental metals by 0.005 eV (5%) on average, and at most by 0.02. Larger cells weren't tried in compounds. A search with three times the starts and no symmetry changed one of 13 cases drawn at random, none of them an interstitial, by over 0.01 eV. That was Ni in TiN, by 0.06, which can leave its site in several directions. A metal's expansion is an estimate, corrected by the finer mesh's stress and a guessed stiffness, and can differ by 0.05 Å from its relaxed structure's.", "segregation_energy_on_the_site_nearest_the_fault's_middle_eV": {"r2SCAN": 0.006, "PBEsol": 0.005, "RPBE": 0.005}, "agreement": "Every method is within 0.01 of zero.", "lowest_site_near_the_fault": {"height_ang": -2.07, "segregation_energy_eV": {"r2SCAN": -0.023, "PBEsol": -0.022, "RPBE": -0.017}}, "sites": [{"height_ang": 0.0, "segregation_energy_eV": {"r2SCAN": 0.006, "PBEsol": 0.005, "RPBE": 0.005}, "r2SCAN": {"without_the_guest": {"stacking": "hexagonal", "neighbours_ang": "12 Cu at 2.530", "bader_charge_e": 0.0}, "neighbours_ang": "6 Cu at 2.620, 6 Cu at 2.653", "move_off_the_site_ang": 0.0, "bader_charge_e": 1.52, "segregation_on_the_coarser_mesh_eV": 0.019}}, {"height_ang": -2.07, "segregation_energy_eV": {"r2SCAN": -0.023, "PBEsol": -0.022, "RPBE": -0.017}, "r2SCAN": {"without_the_guest": {"stacking": "cubic", "neighbours_ang": "9 Cu at 2.528, 3 Cu at 2.532", "bader_charge_e": 0.0}, "neighbours_ang": "6 Cu at 2.618, 3 Cu at 2.640, 3 Cu at 2.649", "move_off_the_site_ang": 0.01, "bader_charge_e": 1.51, "segregation_on_the_coarser_mesh_eV": -0.018}}, {"height_ang": -4.13, "segregation_energy_eV": {"r2SCAN": 0.006}, "r2SCAN": {"without_the_guest": {"stacking": "cubic", "neighbours_ang": "12 Cu at 2.528", "bader_charge_e": 0.0}, "neighbours_ang": "6 Cu at 2.618, 6 Cu at 2.644", "move_off_the_site_ang": 0.0, "bader_charge_e": 1.51, "segregation_on_the_coarser_mesh_eV": 0.013}}, {"height_ang": -6.2, "segregation_energy_eV": {"r2SCAN": 0.0}, "r2SCAN": {"without_the_guest": {"stacking": "cubic", "neighbours_ang": "12 Cu at 2.528", "bader_charge_e": 0.0}, "neighbours_ang": "6 Cu at 2.618, 6 Cu at 2.644", "move_off_the_site_ang": 0.0, "bader_charge_e": 1.51, "segregation_on_the_coarser_mesh_eV": 0.008}}, {"height_ang": -8.26, "role": "the reference", "stands_at_eV": 0.0, "r2SCAN": {"without_the_guest": {"stacking": "cubic", "neighbours_ang": "12 Cu at 2.528", "bader_charge_e": 0.0}, "neighbours_ang": "6 Cu at 2.618, 6 Cu at 2.644", "move_off_the_site_ang": 0.0, "bader_charge_e": 1.51}}], "change_in_the_fault's_energy_for_each_percent_of_those_sites_mJ_per_m2": {"about": "It's an estimate for dilute guests spread at random, with no segregation. One part sums the energies on the 5 atomic planes of Cu nearest the fault, and is uncertain by about 0.7, from the reference alone. The other is from the fault's own stress, as each per cent changes the lattice by +0.348%, taken as alike along all axes.", "r2SCAN": -0.2, "its_parts": {"from_the_sites": -0.8, "from_the_lattice": 0.6}}, "relaxation_volume_at_the_reference_from_the_cell's_pressure_r2SCAN_ang3": 11.9, "clean_fault_r2SCAN": {"energy_mJ_per_m2": 24.3, "expansion_along_the_normal_ang": 0.01, "volume_for_each_site_ang3": 11.43}, "perfect_crystal_r2SCAN": {"space_group": "Fm-3m (225)", "unstrained_cell_to_which_the_indices_refer": {"a_ang": 3.576, "b_ang": 3.576, "c_ang": 3.576, "alpha": 90.0, "beta": 90.0, "gamma": 90.0}, "bulk_modulus_at_fixed_shape_and_sites_GPa": 162}, "structures_r2SCAN": {"about": "The atoms are those nearest the guest, in Å from it, with z along the fault's normal.", "cell_ang": [[7.585, -4.379, 0.0], [0.0, 8.759, 0.0], [0.0, 0.0, 33.043]], "at_a_height_of_0.0_ang": ["Zr 0.000 0.000 0.000", "Cu 1.337 2.253 0.000", "Cu 2.619 0.032 0.000", "Cu -1.282 -2.284 0.000", "Cu 1.282 -2.284 0.000", "Cu -2.619 0.032 0.000", "Cu -1.337 2.253 0.000", "Cu -1.313 0.758 -2.177", "Cu -1.313 0.758 2.177", "Cu 0.000 -1.516 -2.177", "Cu 0.000 -1.516 2.177", "Cu 1.313 0.758 -2.177", "Cu 1.313 0.758 2.177", "Cu -2.495 -1.441 -2.067", "Cu -2.495 -1.441 2.067", "Cu 2.495 -1.441 -2.067", "Cu 2.495 -1.441 2.067", "Cu 0.000 2.881 -2.067", "Cu 0.000 2.881 2.067", "Cu -3.769 -2.176 0.000", "Cu 0.000 4.352 0.000", "Cu 3.769 -2.176 0.000", "Cu -2.558 2.929 -2.095", "Cu -2.558 2.929 2.095", "Cu 1.258 -3.680 -2.095", "Cu 1.258 -3.680 2.095", "Cu -1.265 -0.730 -4.187", "Cu -1.265 -0.730 4.187", "Cu 0.000 1.461 -4.187", "Cu 0.000 1.461 4.187"], "at_the_reference": ["Zr 0.000 0.000 0.000", "Cu 1.309 2.267 0.000", "Cu 2.618 0.000 0.000", "Cu -1.309 -2.267 0.000", "Cu 1.309 -2.267 0.000", "Cu -2.618 0.000 0.000", "Cu -1.309 2.267 0.000", "Cu 1.314 0.759 -2.166", "Cu -1.314 -0.759 2.166", "Cu 1.314 -0.759 2.166", "Cu 0.000 -1.517 -2.166", "Cu 0.000 1.517 2.166", "Cu -1.314 0.759 -2.166", "Cu 2.506 1.447 2.072", "Cu -2.506 -1.447 -2.072", "Cu 0.000 -2.894 2.072", "Cu 2.506 -1.447 -2.072", "Cu -2.506 1.447 2.072", "Cu 0.000 2.894 -2.072", "Cu 3.793 2.190 0.000", "Cu 0.000 4.379 0.000", "Cu 3.793 -2.190 0.000", "Cu 2.551 -2.929 2.089", "Cu 1.261 -3.674 -2.089", "Cu -1.261 3.674 2.089", "Cu -2.551 2.929 -2.089", "Cu 1.265 0.730 4.178", "Cu -1.265 -0.730 -4.178", "Cu 0.000 -1.460 4.178", "Cu 1.265 -0.730 -4.178"]}, "run_times": ["r²SCAN relaxation of the perfect crystal, in the DFT code (1 atoms): 12 s on 8 vCPUs (AMD EPYC).", "r²SCAN relaxation of a fault, with single points of it and of the perfect crystal, in the DFT code, in which at least one calculation stopped for want of memory (16 atoms): 551 s on 16 vCPUs (AMD EPYC).", "a search of a guest's sites and forms on the learned potential PET-MAD (192 atoms): 59 s on 16 vCPUs (Intel Xeon).", "r²SCAN runs of the wide cell without a guest, in the DFT code, 2 runs (192 atoms): 60 to 359 s each on 16 vCPUs (AMD EPYC).", "r²SCAN relaxation and single point of a guest at one site, in the DFT code, 5 runs (192 atoms): 1,324 to 1,955 s each on 16 vCPUs (AMD EPYC).", "PBEsol search for the perfect crystal's volume, in the DFT code (1 atoms): 4 s on 8 vCPUs (AMD EPYC).", "PBEsol single points on r²SCAN's structures, in the DFT code, 3 runs (192 atoms): 587 to 752 s each on 16 vCPUs (AMD EPYC).", "RPBE search for the perfect crystal's volume, in the DFT code (1 atoms): 6 s on 8 vCPUs (AMD EPYC).", "RPBE single points on r²SCAN's structures, in the DFT code, 3 runs (192 atoms): 373 to 598 s each on 16 vCPUs (AMD EPYC)."]}